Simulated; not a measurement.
{"formula": "TlBiP2Se6", "space_group": "P2_1/c", "property": "effective masses", "method": {"name": "r²SCAN+rVV10 without spin–orbit coupling or phonons, as the bare bands' conductivity masses, averaged over each edge's carriers at 300 K", "program": "The DFT code and BoltzTraP2 26.3.1", "known_error": "Without spin–orbit coupling, masses in compounds of Tl, Pb, Bi, Po or At can be far off, and in our tests on two lead chalcogenides were about four times the measured ones or more."}, "notes": ["A carrier's mass is the harmonic mean over directions.", "The distance to the next band is the least at one k-point, among the states within 0.1 eV of the edge.", "Spin–orbit coupling on its heavy atoms can change the masses markedly.", "Coordinates of k are in the reciprocal axes of the conventional cell.", "The remaining notes are on the crystal's structure and ground state.", "Without spin–orbit coupling, the gap in r²SCAN+rVV10 of a compound of Pb, Bi or Po can be far wider than the real one, as it is in PbTe and Bi₂Te₃.", "With spin–orbit coupling a gap in r²SCAN+rVV10 is usually too narrow, so it needn't be nearer the real one than the gap without."], "caution": "The crystal's structure or ground state is in some doubt; see the notes after the results.", "structure": {"cell": {"a": 12.585, "b": 7.513, "c": 12.343, "beta": 113.65}, "sites": [["Tl", "4e", 0.0768, 0.0766, 0.3466], ["Bi", "4e", 0.3793, 0.6443, 0.6582], ["P", "4e", 0.2624, 0.5932, 0.306], ["P", "4e", 0.2617, 0.1296, 0.6835], ["Se", "4e", 0.0879, 0.2338, 0.6001], ["Se", "4e", 0.1627, 0.6953, 0.6839], ["Se", "4e", 0.1911, 0.0075, 0.9274], ["Se", "4e", 0.3294, 0.0063, 0.5604], ["Se", "4e", 0.3862, 0.1812, 0.3068], ["Se", "4e", 0.444, 0.6886, 0.3866]], "relaxed_in": "r²SCAN+rVV10", "starting_structure": "a measured one from the Crystallography Open Database"}, "values": {"electron_mass_mₑ": 0.81, "electron_masses_by_direction_mₑ": {"along c": 0.39, "along b": 1.0, "normal to the bc plane": 5.7}, "electron_density_of_states_mass_mₑ": 2.0, "effective_density_of_conduction_states_at_300_K_per_cm3": 7.4e+19, "conduction_bottom_at": "near k = (0, 0.2, 0)", "distance_to_the_next_conduction_band_eV": 0.05, "hole_mass_mₑ": 1.0, "hole_masses_by_direction_mₑ": {"at 17° from c": 0.55, "along b": 1.5, "at 17° from the normal to the bc plane": 2.3}, "hole_density_of_states_mass_mₑ": 1.8, "effective_density_of_valence_states_at_300_K_per_cm3": 6e+19, "valence_top_at": "near k = (0.49, 0.3, 0)", "distance_to_the_next_valence_band_eV": 0.0}, "ground_state": {"method": "r²SCAN+rVV10", "program": "dft", "energy_above_hull_meV_per_atom": 0, "magnetic_order": "none"}, "notes_on_the_results": {"notes": ["The remaining notes are on the crystal's structure and ground state.", "The ground state's band edges weren't searched for again with spin–orbit coupling, so its gap with that may be too wide."]}, "run_times": {"this_property": ["r²SCAN+rVV10 single point with band energies, 7 runs (40 atoms, 12 k-points): from 12 s (bands at 2 k-points) to 5.5 min (bands at 252 k-points) on 16 vCPUs, summing to 21 min.", "BoltzTraP2, band interpolation and Boltzmann transport (40 atoms, 10 bands, 650 irreducible k-points): 8 s on 4 vCPUs (AMD EPYC).", "Together these used 5.7 vCPU-hours."]}}